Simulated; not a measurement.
{"formula": "NbN", "space_group": "Fm-3m", "property": "relaxed structure and ground state", "method": {"name": "MS2", "program": "VASP 6.6.1", "in_general": "The crystal is relaxed with density functional theory in VASP, a plane-wave PAW code, using MS2, a meta-GGA functional, with spin. DFT starts from a learned potential's guess (PET-MAD or PET-OMat) where that lies near the starting structure, and from the starting structure too where the guess goes far. A few collinear magnetic orders are tried wherever a moment survives, and the relaxation keeps the starting symmetry unless such an order lowers it. All this is at 0 K, for perfectly ordered crystals, without zero-point energy, spin–orbit coupling, a Hubbard U or long-range dispersion forces. VASP gives the energies, forces and stresses, and our own optimiser moves the atoms and the cell, with the stress corrected for the finite cutoff. In our tests, runs on one structure settled in states up to 0.17 eV per atom apart, and volumes were up to 8% too small."}, "values": {"volume_Å3_per_atom": 10.63, "density_g_per_cm3": 8.35, "formation_energy_eV_per_atom": -1.051, "band_gap_eV": 0.0, "magnetic_order": "none"}, "structure": {"cell": {"a": 4.397}, "sites": [["Nb", "4a", 0, 0, 0], ["N", "4b", 0.5, 0.5, 0.5]], "relaxed_in": "MS2", "starting_structure": "a measured one from the Crystallography Open Database", "before_relaxation": {"space_group": "Fm-3m", "cell": {"a": 4.382}, "sites": [["Nb", "4a", 0, 0, 0], ["N", "4b", 0.5, 0.5, 0.5]]}}, "measured": ["Measured at an unlisted temperature: a = 4.382 Å (Yen et al., Journal of Applied Physics 38, 2268, 1967; COD 1539407). The relaxed volume is 1.0% larger."], "notes_on_the_results": {"notes": ["Relaxed NbN: space group Fm-3m, 2 atoms in the primitive cell, 10.63 Å³ per atom, 8.35 g/cm³", "Neighbours: Nb has 6 N at 2.20 Å and 12 Nb at 3.11 Å [NbN₆ octahedron]. N has 6 Nb at 2.20 Å.", "Formation energy: −1.051 eV per atom, from bcc Nb (space group Im-3m) and N₂ molecules.", "Magnetism: no moments. No lower state came from starting with parallel spins.", "Band gap (MS2): none, so it is a metal. The density of states at the Fermi level, averaged over about 0.1 eV, is 0.43 per eV per atom."]}, "run_times": {"this_calculation": ["VASP, MS2 single point, 3 runs (2 atoms, light settings): from 19 s (6×6×6 k-mesh, spin-polarised) to 26 s (12×12×12 k-mesh, spin-polarised) on 4 vCPUs, summing to 65 s.", "The learned potential PET-OMat, finite-difference Hessian to precondition DFT's relaxation, 2 runs (2 atoms): 10 to 15 s each on 4 vCPUs.", "VASP, MS2 relaxation, 2 runs (2 atoms, 3 steps): 52 s (13×13×13 k-mesh) and 75 s (17×17×17 k-mesh) on 4 vCPUs.", "VASP, MS2 single point with band energies (2 atoms, 2,000 k-points, bands at 177 k-points): 49 s on 4 vCPUs (AMD EPYC).", "Together these used 18 vCPU-minutes."]}}